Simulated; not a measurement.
{"property": "formation energy and charge levels of a defect in a 2D semiconductor or insulator", "host": "monolayer GaS (GaSe type)", "formula": "GaS", "defect": "the atoms of NO on a site of S", "symbol": "NO_S", "series": ["Groups on a site of S, in monolayer GaS, with what is put in changing", "Monolayers with NO on the site of an anion, with the host changing"], "method": "Plane-wave PAW DFT in our DFT code, on a free-standing monolayer that repeats only in its plane, with no symmetry and no vibrations. r²SCAN+rVV10 made 93 rough relaxations in a cell of 48 sites at one k-point, from different sites, remade bonds, random moves and net spins, and from the lowest neutral shapes among 120 relaxations in a learned potential. The search had no starts from the learned potential PET-MAD. In 3,051 other cases its starts gave a neutral form over 0.1 eV (4% of a typical gap) below the other first starts' in 1.0%, and such a form of another defect in 2.4%. That test covered only neutral states. r²SCAN+rVV10 relaxed the lowest few at each charge in the main cell of 144 sites at Γ, and HSE06, which has no dispersion here, relaxed the lowest few of those, and each charge's shape at the next. r²SCAN+rVV10 also tried HSE06's lowest. rev-vdW-DF2 relaxed only r²SCAN+rVV10's lowest, or failing that HSE06's. Each of these three functionals has its own lattice, which is held. Forces were brought under 0.025 eV/Å. The charges from −2 to +2 were tried. The screened hybrid is a single point on HSE06's structure. It is r²SCAN with a share of exact exchange that follows the sheet's calculated screening, from 15% at short range to 100% at long range. Spin–orbit coupling is only in the values that name it, which are single points with any moment along the normal. Each listed charge's lowest state in the main cell was tested by our DFT code's search for lower electronic states. A charged cell is corrected to a lone defect by our own form of the dielectric-slab correction (after Komsa and others, Phys. Rev. X 4, 031044), with r²SCAN+rVV10's static polarisabilities and the far atoms' potentials.", "lab_check_and_known_error": "This kind missed its lab check for levels, sites and ionisation energies, and passed it for the type of doping. The levels were measured by tunnelling in Mo and W dichalcogenides on substrates, while these sheets are free, and are themselves uncertain by 0.1 to 0.35 eV. With spin–orbit shifts added, HSE06's one-electron levels missed 21 measured depths by 0.30 eV on average (14% of the gap, against a mark of 10%), mostly by being shallower, and ordered 87% of clearly different pairs rightly. Its charge transition levels missed 12 by 0.29 eV (15%), the screened hybrid's by 0.27 (14%), and both ordered only 55% rightly. HSE06 had the measured type of doping in 24 of 26 cases, and the site, shape or spin in 10 of 14, some of them measured on thicker crystals, and two hosts' ionisation energies missed by 3% on average. Before doubtful measurements were set aside those were 25 of 29, 10 of 15 and, for three hosts, 6%. No formation energy was checked against a measurement. In r²SCAN+rVV10, and mostly in Mo and W dichalcogenides, a cell about twice as large moved formation energies and levels by 0.02 eV on average (under 1% of the mean energy or gap), though a shallow carrier's can move by 0.2. In that functional VASP repeated 49 formation energies to 0.02 eV on average (0.7% of their mean size), and 99 levels to under 0.01 eV (0.3% of the gap). In 59 cases from across this kind, a search with three times the starts found an HSE06 state that was over 0.1 eV lower (4% of a typical gap) at 10 of 195 charges, by up to 0.85 eV, though at none in a Mo or W dichalcogenide.", "definitions": "A defect counts as named while its guests stay near their sites and no other atom leaves its own by most of a bond. Other defects of the same atoms, such as swaps, weren't searched in full. Charge transition levels are thermodynamic, between the lowest shapes and spins found at each charge, and include the weakly screened energy of charging a sheet in vacuum. Of the band gaps, only the screened hybrid's and G₀W₀'s have that energy too, so a level just beyond another method's edge (a negative depth) can be inside a free sheet's gap. The screened hybrid's depths can be a few tenths of an eV too large, as its gap is mostly wider than G₀W₀'s and lacks spin–orbit coupling. A substrate or a dielectric would narrow the gap, and make donors and acceptors shallower. A carrier spreads over the cell if its mean weight on the outer half of the atoms is over 60% of that on all. A charge that is only such a carrier isn't counted, and a method that doesn't hold a charge has no value for its levels. A defect that is positive at mid-gap acts as a donor, and one that is negative as an acceptor, while a neutral one may still be a deep trap. There two charges are given where a level lies within 0.1 eV, and a neutral defect's spread carrier counts as given up. The screening length is 2π times the in-plane polarisability. One-electron levels are Kohn–Sham eigenvalues above that method's valence band, aligned by the far atoms with no charge correction. They're among the ten bands on either side of the last filled one, less those that spread over the cell. Without spin or spin–orbit coupling each holds two electrons. HSE06's solid reservoirs have r²SCAN+rVV10's cells, which are scaled to its own minimum unless they hold layers, chains or molecules. In a limit that is rich in one of the host's elements, the monolayer sets the other's, and no further compound is considered. A method in which the monolayer is unstable against its elements has no such limits. Heights count from the bent sheet, and nearest atoms are in Å from the defect's middle, with z along the normal. Moments are Hirshfeld's. A small v is a vacancy.", "notes": ["At the charge +2, r²SCAN+rVV10 didn't hold a further hole at the defect.", "At the charge -2, r²SCAN+rVV10 didn't hold a further electron at the defect."], "host_values": {"lattice_constants_Å": {"HSE06": [3.598], "r²SCAN+rVV10": [3.577], "rev-vdW-DF2": [3.61]}, "bonds_in_HSE06_Å": {"Ga–S": [2.33], "Ga–Ga": [2.46]}, "band_gap_eV": {"HSE06": 3.24, "screened hybrid": 4.29, "r²SCAN+rVV10": 2.81, "rev-vdW-DF2": 2.43, "r²SCAN+rVV10 with spin–orbit coupling": 2.8, "G₀W₀ from r²SCAN, on HSE06's structure": 4.25}, "valence_band_from_the_vacuum_eV": {"HSE06": -6.78, "screened hybrid": -7.34, "r²SCAN+rVV10": -6.49, "rev-vdW-DF2": -6.45, "r²SCAN+rVV10 with spin–orbit coupling": -6.49}, "static_screening_length_in_r²SCAN+rVV10_Å": 32.8, "carriers_trapped_by_the_perfect_sheet": {"about": "In the same cells and methods, the sheet with no defect was searched for a pair of holes or of electrons that traps itself, from joined atoms and broken bonds, and in HSE06 for a single carrier, from a few distortions. A positive depth means that they are lower trapped than in the band, and a negative one that the state is metastable. No barrier to trapping was calculated, and none of this was checked against a measurement.", "states": [{"carriers": "two electrons", "structure_in_HSE06": "Of the host's atoms, these have drawn together: Ga–Ga from 4.36 to 2.71 Å. Of the host's atoms, these have drawn apart: Ga–S from 2.33 to 3.26 Å and Ga–S from 2.33 to 3.27 Å.", "transition": "(0/-2)", "below_the_conduction_band_eV": {"HSE06": -0.64, "screened hybrid": -0.13, "r²SCAN+rVV10": -0.77}}, {"carriers": "a hole", "structure_in_HSE06": "No bond is made or broken. The largest moment is 0.12 μB, on Ga.", "transition": "(+1/0)", "above_the_valence_band_eV": {"HSE06": -0.27, "screened hybrid": 0.25}}, {"carriers": "two holes", "structure_in_HSE06": "Of the host's atoms, these have drawn apart: Ga–Ga from 2.46 to 4.32 Å.", "transition": "(+2/0)", "above_the_valence_band_eV": {"HSE06": -0.43, "screened hybrid": 0.01, "r²SCAN+rVV10": -0.83}}]}, "formation_energy_eV_per_formula_unit": {"HSE06": -1.55, "r²SCAN+rVV10": -1.46, "rev-vdW-DF2": -1.28}}, "formation_energy_when_neutral_eV": {"from N₂ gas, O₂ gas and α-S": {"HSE06": 0.29, "r²SCAN+rVV10": -0.31, "rev-vdW-DF2": -0.19}, "on the two limits": "They are lower bounds, since a guest's own compounds with the host's elements may form first, which can raise them by several eV.", "Ga-rich, with N from N₂ gas and O from O₂ gas": {"HSE06": -1.26, "r²SCAN+rVV10": -1.78, "rev-vdW-DF2": -1.47}, "S-rich, with N from N₂ gas and O from O₂ gas": {"HSE06": 0.29, "r²SCAN+rVV10": -0.31, "rev-vdW-DF2": -0.19}}, "charge_with_the_Fermi_level_at_mid_gap": {"HSE06": "-1", "screened hybrid": "-1", "r²SCAN+rVV10": "-1", "rev-vdW-DF2": "-1"}, "charges_stable_within_the_gap": {"HSE06": [1, 0, -1], "screened hybrid": [1, 0, -1]}, "charge_transition_levels": [{"transition": "(+1/0)", "from_the_vacuum_eV": {"HSE06": -6.16, "screened hybrid": -6.37, "r²SCAN+rVV10": -6.51, "rev-vdW-DF2": -6.5, "r²SCAN+rVV10 with spin–orbit coupling": -6.51}, "above_the_valence_band_eV": {"HSE06": 0.62, "screened hybrid": 0.96, "r²SCAN+rVV10": -0.01, "rev-vdW-DF2": -0.06, "r²SCAN+rVV10 with spin–orbit coupling": -0.02}, "below_the_conduction_band_eV": {"HSE06": 2.62, "screened hybrid": 3.33, "r²SCAN+rVV10": 2.82, "rev-vdW-DF2": 2.49, "r²SCAN+rVV10 with spin–orbit coupling": 2.82}}, {"transition": "(0/-1)", "from_the_vacuum_eV": {"HSE06": -5.62, "screened hybrid": -5.64, "r²SCAN+rVV10": -5.55, "rev-vdW-DF2": -5.61, "r²SCAN+rVV10 with spin–orbit coupling": -5.55}, "above_the_valence_band_eV": {"HSE06": 1.16, "screened hybrid": 1.7, "r²SCAN+rVV10": 0.95, "rev-vdW-DF2": 0.84, "r²SCAN+rVV10 with spin–orbit coupling": 0.95}, "below_the_conduction_band_eV": {"HSE06": 2.08, "screened hybrid": 2.6, "r²SCAN+rVV10": 1.86, "rev-vdW-DF2": 1.59, "r²SCAN+rVV10 with spin–orbit coupling": 1.86}}], "agreement_of_the_methods": "HSE06, r²SCAN+rVV10 and rev-vdW-DF2 disagree on the sign of the formation energy from the elements, and span 0.60 eV, or 194% of the largest. HSE06, screened hybrid, r²SCAN+rVV10 and rev-vdW-DF2 agree on its charge at mid-gap. From the vacuum, the 4 functionals' (+1/0) levels span 0.35 eV, or 11% of HSE06's gap. From the vacuum, the 4 functionals' (0/-1) levels span 0.09 eV, or 3% of HSE06's gap.", "states": [{"charge": 1, "method": "HSE06", "net_spin_μB": 0, "structure": "One Ga lies 1.04 Å outwards from a site of Ga, with 3 S at 2.20 Å. From it, that site's other neighbours are 1 Ga at 4.27 Å. One N lies 0.49 Å inwards from a site of S, with 3 Ga at 1.80, 1.90 and 1.92 Å. One O lies 0.07 Å from the sheet's middle plane, bridging two atoms, with 2 Ga at 1.76 and 1.79 Å. Those two sites are 4.10 Å apart. Of the host's atoms, these have drawn apart: Ga–Ga from 2.46 to 3.44 Å.", "Bader_charges_e": ["Ga +1.30", "N -1.58", "O -1.35"], "one_electron_levels_in_the_gap_eV": {"HSE06": ["2.75: empty, 61% on Ga, 34% on S", "2.94: empty, 57% on Ga, 42% on S", "3.18: empty, 52% on Ga, 45% on S"], "r²SCAN+rVV10 with spin–orbit coupling": ["2.01 (×2): empty", "2.50 (×2): empty"]}, "charge_correction_eV": 0.82, "nearest_atoms": ["Ga -1.12 1.48 -2.25", "N 0.65 0.47 1.79", "O 0.46 -1.96 -0.12", "Ga 0.64 -1.75 -1.85", "Ga 0.63 -1.42 1.58", "Ga -0.89 1.37 2.01", "Ga 2.24 1.39 1.22", "S -3.03 0.40 -2.33", "S 0.79 0.47 -2.63", "S -1.14 3.68 -2.33", "S -1.17 -2.62 2.48", "S -1.27 -2.74 -2.64", "S 2.48 -2.59 2.40", "S 2.58 -2.71 -2.57", "Ga -1.13 -4.61 1.22", "Ga -1.15 -4.67 -1.27", "S 4.17 0.47 2.21", "S 2.43 3.51 2.26", "Ga -2.86 -1.75 -1.26", "Ga 2.44 -4.61 1.20", "Ga 2.48 -4.67 -1.27", "S -1.10 3.59 2.28", "S -2.92 0.43 2.25", "Ga -2.85 -1.69 1.22"]}, {"charge": 0, "method": "HSE06", "net_spin_μB": 1, "structure": "One N lies 0.56 Å inwards from a site of S, with 3 Ga at 1.93 Å. One O lies 0.05 Å from the sheet's middle plane, bridging two atoms, with 2 Ga at 1.77 Å. Of the host's atoms, these have drawn apart: Ga–Ga from 2.46 to 3.40 Å.", "largest_moments_μB": ["N 0.56", "Ga 0.06", "Ga 0.06"], "Bader_charges_e": ["N -1.31", "O -1.35"], "one_electron_levels_in_the_gap_eV": {"HSE06": ["0.04: down, filled, 62% on S, 37% on Ga", "1.14: down, empty, 48% on N, 27% on Ga, 23% on S"], "r²SCAN+rVV10 with spin–orbit coupling": ["0.02: filled", "0.59: empty"]}, "nearest_atoms": ["N 0.00 1.28 1.68", "O 0.00 -1.28 -0.11", "Ga 0.00 -0.88 -1.84", "Ga 0.00 -0.66 1.56", "Ga -1.63 2.20 1.20", "Ga 1.63 2.20 1.20", "S 1.84 -1.79 2.45", "S -1.84 -1.79 2.45", "S 1.92 -1.90 -2.60", "S -1.92 -1.90 -2.60", "Ga -1.81 -3.83 -1.27", "Ga 1.81 -3.83 -1.27", "Ga -1.79 -3.79 1.21", "Ga 1.79 -3.79 1.21", "S -1.76 4.31 2.23", "S 1.76 4.31 2.23", "S 3.52 1.27 2.21", "S -3.52 1.27 2.21", "S 0.00 1.33 -2.49", "Ga -1.78 2.27 -1.30", "Ga 1.78 2.28 -1.30"]}, {"charge": -1, "method": "HSE06", "net_spin_μB": 0, "structure": "One N lies 0.45 Å inwards from a site of S, with 3 Ga at 1.87 and 1.89 (×2) Å. One O lies in the sheet's middle plane, bridging two atoms, with 2 Ga at 1.77 and 1.81 Å. Around a taken site of S, Ga–Ga has closed from 3.60 to 3.11 Å. Of the host's atoms, these have drawn apart: Ga–Ga from 2.46 to 3.36 Å.", "Bader_charges_e": ["N -1.59", "O -1.35"], "one_electron_levels_in_the_gap_eV": {"HSE06": ["0.11: filled, 61% on S, 37% on Ga", "0.49: filled, 36% on S, 32% on Ga, 31% on N"], "r²SCAN+rVV10 with spin–orbit coupling": ["0.06 (×2): filled", "0.10 (×2): filled", "0.57 (×2): filled"]}, "charge_correction_eV": 0.77, "nearest_atoms": ["N 0.00 1.30 1.82", "O 0.00 -1.30 -0.04", "Ga 0.00 -0.81 -1.75", "Ga 0.00 -0.55 1.60", "Ga -1.56 2.20 1.23", "Ga 1.56 2.20 1.23", "S 1.85 -1.75 2.47", "S -1.85 -1.75 2.47", "S 1.91 -1.84 -2.56", "S -1.91 -1.84 -2.56", "Ga 1.78 -3.71 1.23", "Ga -1.79 -3.71 1.23", "Ga 1.81 -3.77 -1.24", "Ga -1.81 -3.77 -1.24", "S -1.76 4.36 2.26", "S 1.76 4.36 2.26", "S 3.52 1.32 2.24", "S -3.53 1.32 2.24", "S 0.00 1.36 -2.45"]}], "lowest_neutral_shapes_of_the_search": [{"method": "r²SCAN+rVV10, roughly, in the small cell", "above_the_lowest_eV": 0.0, "net_spin_μB": 1, "structure": "One N lies 0.55 Å inwards from a site of S, with 3 Ga at 1.92 Å. One O lies in the sheet's middle plane, bridging two atoms, with 2 Ga at 1.77 and 1.79 Å. Of the host's atoms, these have drawn apart: Ga–Ga from 2.44 to 3.38 Å."}, {"method": "r²SCAN+rVV10, roughly, in the small cell", "above_the_lowest_eV": 0.85, "net_spin_μB": 1, "structure": "One N lies 0.06 Å from the sheet's middle plane, bridging two atoms, with 2 Ga at 1.85 Å. One O lies 0.33 Å inwards and 0.08 Å sideways from a site of S, with 3 Ga at 1.94 (×2) and 1.96 Å. Of the host's atoms, these have drawn apart: Ga–Ga from 2.44 to 3.40 Å."}, {"method": "r²SCAN+rVV10, roughly, in the small cell", "above_the_lowest_eV": 1.04, "net_spin_μB": 1, "structure": "One N lies 0.21 Å from the sheet's middle plane, in a hollow, with 3 Ga at 1.86, 1.88 and 2.05 Å. One O lies 0.24 Å inwards and 0.14 Å sideways from a site of S, with 3 Ga at 1.92 and 1.94 (×2) Å. Around a taken site of S, Ga–Ga has closed from 3.58 to 3.04 Å. Of the host's atoms, these have drawn apart: Ga–Ga from 2.44 to 3.25 Å."}, {"method": "r²SCAN+rVV10, roughly, in the small cell", "above_the_lowest_eV": 1.97, "net_spin_μB": 1, "structure": "One N lies 0.50 Å inwards and 0.50 Å sideways from a site of S, with 1 O at 1.33 Å and 2 Ga at 1.96 Å. From it, that site's other neighbours are 1 Ga at 2.78 Å. One O lies 0.09 Å outwards and 0.69 Å sideways from a site of S, with 1 N at 1.33 Å and 1 Ga at 1.90 Å."}], "run_times": ["r²SCAN+rVV10 single point in our DFT code (48 atoms): 14 s on 4 vCPUs (AMD EPYC).", "r²SCAN+rVV10 rough relaxations of the search, up to eight in turn, in our DFT code, 17 runs (49 atoms): 40 to 1,554 s each on 4 vCPUs (AMD EPYC 9755).", "relaxations with a learned potential, and not DFT (49 atoms): 8 s on one shared H100.", "r²SCAN+rVV10 single point in our DFT code, 5 runs (144 to 145 atoms): 40 to 313 s each on 16 vCPUs (AMD EPYC, AMD EPYC 9755).", "r²SCAN+rVV10 relaxation in our DFT code, 8 runs (145 atoms): 205 to 682 s each on 16 vCPUs (AMD EPYC 9755).", "HSE06 single point in our DFT code (144 atoms): 17 s on one H200.", "HSE06 relaxation in our DFT code, 6 runs (145 atoms): 16 to 56 s each on one H100.", "HSE06 search for a lower electronic state in our DFT code, 3 runs (145 atoms): 49 to 59 s each on one H100.", "r²SCAN+rVV10 search for a lower electronic state in our DFT code, 3 runs (145 atoms): 312 to 562 s each on 16 vCPUs (AMD EPYC 9755, Intel Xeon 6975P-C).", "screened hybrid single point in our DFT code (144 atoms): 36 s on one H200.", "screened hybrid single point with a search for a lower electronic state in our DFT code, 3 runs (145 atoms): 56 to 155 s each on one H100.", "rev-vdW-DF2 single point in our DFT code (144 atoms): 67 s on 16 vCPUs (AMD EPYC).", "rev-vdW-DF2 relaxation with a search for a lower electronic state in our DFT code, 3 runs (145 atoms): 273 to 593 s each on 16 vCPUs (AMD EPYC 9755).", "r²SCAN+rVV10 spin–orbit single point in our DFT code (144 atoms): 14 s on one H200.", "r²SCAN+rVV10 spin–orbit single point with a search for a lower electronic state in our DFT code, 3 runs (145 atoms): 15 to 45 s each on one H100."]}